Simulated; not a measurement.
{"formula": "K3Na2TiF9", "space_group": "P-3m1", "property": "Bader charges", "method": {"name": "r²SCAN, with Bader's analysis of the density", "program": "our DFT code", "known_error": "In our tests on over 100 crystals, our DFT code's and VASP's mean charges of an element differed by 0.01 e in the median, and by about 0.3 e at most, in perchlorates, where our DFT code's match a calculation with all the electrons."}, "notes": ["Sites are numbered by element in the order of the structure's list, and are given only where an element's atoms differ by 0.05 e or more.", "A Bader charge is not an oxidation state: in a salt it's usually smaller, and in an alloy it also counts how the atoms share the space.", "Our own script averages the atoms' charges, and gives any maximum of the density on a bond between two like atoms of a non-metal or metalloid to those atoms.", "The remaining notes are on the crystal's structure and ground state.", "The gap of a halide in r²SCAN is typically 25 to 35% too narrow, by our tests."], "values": {"mean_charges_e": {"K": 0.9, "Na": 0.9, "Ti": 2.54, "F": -0.78}, "charges_of_unlike_sites_e": {"F1": -0.87, "F2": -0.73}, "mean_basin_volumes_Å3": {"K": 20.1, "Na": 7.6, "Ti": 6.4, "F": 16.2}}, "structure": {"cell": {"a": 5.962, "c": 7.417}, "sites": [["K", "1a", 0, 0, 0], ["K", "2d", "1/3", "2/3", 0.2572], ["Na", "2d", "1/3", "2/3", 0.8253], ["Ti", "1b", 0, 0, 0.5], ["F", "3e", 0.5, 0, 0], ["F", "6i", 0.148, 0.852, 0.6459]], "relaxed_in": "r²SCAN", "starting_structure": "a calculated one from the Alexandria database"}, "ground_state": {"method": "r²SCAN", "program": "our DFT code", "energy_above_hull_meV_per_atom": 34, "magnetic_order": "none"}, "run_times": {"this_property": ["Our DFT code, r²SCAN single point with Bader charges (15 atoms, 240 k-points): 25 s on 4 vCPUs (Intel Xeon)."]}}